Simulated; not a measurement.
{"material": "amorphous SiO₂/largely crystalline HfO₂ with an oxide layer of 50% Ge and 50% Sr, at 3.6×10¹⁴ cations/cm²", "family": "thinner and thicker dipole layers between amorphous silica and largely crystalline hafnia", "design": {"dopant": "Sr", "codopant": "Ge", "share": 50, "cations": 4}, "added_cations_1e14_per_cm2": {"Ge": 1.81, "Sr": 1.81}, "method": "Learned potentials made this structure. NEP89 quenched the two films, and PET-MAD relaxed them, and then, with every mass set to 25 u, melted the middle of the stack at 5000 K, held it at 3200 K for 4.5 ps, cooled it to 1400 K in 9 ps and then to 100 K, and relaxed it. r²SCAN at 500 eV (PAW, Γ point, dipole correction) then relaxed it for up to 12 steps, towards 0.12 eV/Å. Atoms tagged 0 stayed where the potentials put them, and those tagged 2 moved as one body. The undoped stacks' and crystalline oxides' values were calculated beforehand in the DFT code, with the same PAW files. A threshold shift is the vacuum step of a blank, which is the same stack with a layer of HfO₂, less this stack's. The blank's layer has as many cations as this one. What HSE06 adds to the blank is taken from a blank with eight. No cell was tested for whether bonds still join the silica to the hafnia.", "check_against_measurements": "At this dose the method failed its check. With La, Al and Y, mean shifts from the blank were 0.165 V off, where predicting no shift gives 0.166, though the three came out in the measured order. From the stack with no layer, which wasn't the check's zero, they were 0.05 V off. The measured values were interpolated or scaled from other doses, and the other elements and quantities are unchecked at this one. No measured shift was compared for Ge. Measured with Sr alone, in other stacks: the most negative of five caps of unknown dose (Kirsch et al., Applied Physics Letters, 2008), whose shifts were 0.25 to 0.6 V in size (Sivasubramani et al., VLSI Symposium 2007).", "limits": "There is no silicon channel, gate metal or fixed charge, and the layer was put at the interface by hand. The potentials have no explicit long-range electrostatics. PET-MAD's energies favour large dipoles more than r²SCAN's do, so it probably exaggerates differences between layers. The slab's free faces can set its gap. The melt's height is fixed by an assumed volume for each oxide, which the added thickness mostly repeats.", "note": "This is one small glass. Its step scatters from glass to glass by 0.6 to 1.2 V, depending on the layer, so only the mean of many is a prediction. A state's shares are as the DFT code divides it among the atoms, and another division would give other shares.", "zero_of_the_shifts": "The blank only adds HfO₂ to HfO₂, which should shift nothing, yet its vacuum step lies 0.21 ± 0.05 V from that of the stack with no layer, for an unknown cause. So the zero of these shifts is unsure by about that much, and those from the blank were mostly more negative than the measured ones.", "threshold_shift_of_all_cells_V": {"mean": -0.44, "standard_error": 0.072, "cells": 128, "mean_from_the_stack_with_no_layer": -0.226}, "r2SCAN": {"vacuum_step_hafnia_less_silica_eV": -1.514, "slab_gap_eV": 3.958, "highest_filled_state_shares": {"O": 0.95, "Si": 0.04, "Hf": 0.01, "Ge": 0.0, "Sr": 0.0}, "lowest_empty_state_shares": {"O": 0.43, "Si": 0.0, "Hf": 0.57, "Ge": 0.0, "Sr": 0.0}, "threshold_shift_V": -0.028, "largest_force_left_eV_per_angstrom": 0.063, "dopants": {"Ge": {"effective_coordination_number": 4.42, "oxygen_bond_angstrom": 1.782, "share_of_its_oxygens_on_Si": 0.44, "share_of_its_oxygens_on_Hf": 0.56}, "Sr": {"effective_coordination_number": 5.42, "oxygen_bond_angstrom": 2.568, "share_of_its_oxygens_on_Si": 0.67, "share_of_its_oxygens_on_Hf": 0.75}}, "Si_O_Si_bridges": 41, "oxygens_on_one_Si": 15, "O_O_bonds": 0}, "structure_from_the_learned_potentials": {"cell_angstrom": [10.5, 10.5, 28.0], "elements": "O Si Si Si O O O Si O O O O O O O Si O O Si Si O O Si O O Si O O Si O Si O Si O Si O O O Si O O O O O Si Si O O O Si O O O O Si O O Si O O O O O Si O Si O Si Si Si O O O O O Hf O Hf O O Hf Hf Hf Hf Hf O O O Hf O O O O Hf O Hf O O O O O O O O O O O O O Hf O Hf Hf O Hf Hf O O O O Hf Hf O O O Hf O O Hf O Hf Hf Hf O O O Hf O O O O Hf O O Ge O O Ge O Sr Sr O O O", "tags": "1110101001101010110001001000111010000111111011110110101010000101001110101111211111112121212222212212122212221221222111112111222111222211221221211111111111", "positions_angstrom": [[1.445, 7.905, 13.57], [6.537, 9.935, 10.42], [3.989, 5.97, 12.026], [6.634, 8.382, 7.616], [4.295, 10.141, 12.833], [3.826, 2.789, 8.93], [7.853, 0.07, 11.159], [9.465, 2.589, 8.383], [0.504, 2.255, 7.919], [7.632, 4.514, 11.291], [3.872, 7.603, 12.252], [0.215, 10.23, 7.877], [6.022, 8.859, 11.521], [9.564, 5.928, 6.196], [5.518, 0.66, 9.995], [0.152, 10.073, 6.242], [0.994, 3.255, 11.465], [7.551, 6.382, 13.049], [8.408, 1.641, 5.947], [4.251, 2.934, 7.391], [5.741, 6.997, 7.617], [1.717, 10.48, 12.549], [5.97, 5.375, 7.538], [7.142, 5.053, 6.475], [5.32, 5.708, 11.158], [5.689, 0.572, 6.209], [8.088, 7.968, 7.072], [10.138, 7.206, 8.506], [0.079, 2.043, 10.974], [1.529, 4.959, 13.435], [6.223, 4.536, 10.536], [8.391, 1.663, 7.581], [4.569, 1.981, 10.184], [6.766, 9.087, 9.058], [2.854, 0.858, 6.254], [1.548, 0.157, 5.582], [4.211, 0.313, 5.539], [0.994, 0.969, 10.106], [10.324, 7.05, 10.11], [7.182, 2.514, 15.406], [5.514, 3.107, 10.923], [9.632, 9.393, 12.841], [2.749, 5.257, 11.338], [4.683, 4.481, 7.091], [10.15, 6.798, 16.358], [4.987, 8.698, 12.746], [8.879, 6.397, 15.457], [9.361, 2.44, 9.971], [3.076, 2.492, 6.329], [7.868, 1.026, 15.425], [0.602, 5.695, 10.446], [6.43, 4.784, 8.974], [9.853, 5.034, 12.499], [9.149, 4.119, 7.987], [8.52, 5.744, 11.931], [2.651, 0.53, 7.864], [4.134, 5.514, 13.589], [9.586, 7.378, 6.973], [9.504, 0.503, 5.548], [8.792, 3.213, 5.548], [6.974, 1.133, 5.358], [3.422, 1.528, 11.206], [6.045, 9.573, 6.703], [3.145, 0.732, 12.59], [5.433, 1.809, 7.245], [8.686, 4.574, 6.493], [9.796, 1.45, 12.278], [8.746, 0.213, 12.524], [1.117, 4.873, 11.803], [1.196, 0.878, 8.498], [7.834, 0.54, 13.832], [10.424, 8.464, 6.076], [1.356, 2.7, 19.003], [3.615, 7.115, 16.073], [4.917, 4.667, 18.052], [7.005, 0.402, 18.407], [10.116, 1.298, 20.827], [3.401, 3.359, 18.188], [3.121, 8.968, 17.549], [6.43, 7.655, 16.726], [6.444, 3.721, 17.063], [0.225, 4.534, 18.651], [10.164, 8.889, 18.494], [4.821, 9.033, 16.336], [6.616, 5.077, 22.215], [10.04, 6.189, 17.863], [4.867, 9.029, 22.58], [4.152, 3.018, 16.149], [4.867, 7.661, 21.11], [9.396, 1.097, 15.963], [3.112, 3.827, 20.63], [6.616, 6.545, 20.821], [10.119, 3.827, 20.633], [10.115, 5.076, 22.218], [3.114, 1.298, 20.824], [6.989, 6.705, 14.902], [4.863, 3.78, 22.58], [1.368, 9.026, 22.582], [4.574, 1.986, 19.057], [10.115, 6.546, 20.825], [1.379, 1.97, 15.491], [1.368, 3.779, 22.592], [1.365, 0.969, 22.642], [8.366, 0.972, 22.641], [8.894, 10.448, 18.51], [8.362, 6.224, 22.639], [6.623, 3.825, 20.632], [4.867, 0.97, 22.634], [7.286, 2.286, 18.238], [4.866, 2.411, 21.109], [6.623, 9.074, 20.626], [0.443, 1.504, 17.251], [1.365, 7.661, 21.107], [1.365, 6.222, 22.639], [8.366, 7.663, 21.108], [2.414, 6.46, 14.451], [4.798, 7.28, 18.993], [0.977, 6.05, 15.775], [8.296, 7.771, 19.026], [1.066, 10.415, 18.498], [10.116, 10.323, 22.213], [3.237, 0.052, 18.779], [2.7, 1.426, 17.397], [5.581, 8.299, 14.235], [3.118, 6.547, 20.825], [6.618, 10.326, 22.212], [10.118, 9.075, 20.626], [5.164, 10.016, 18.194], [6.722, 6.687, 18.458], [7.588, 5.047, 17.934], [1.365, 2.414, 21.116], [8.368, 2.415, 21.114], [3.115, 10.322, 22.211], [8.371, 3.781, 22.591], [6.318, 4.988, 15.416], [1.394, 7.69, 19.037], [3.115, 5.075, 22.216], [6.619, 1.297, 20.822], [6.934, 0.041, 16.368], [4.868, 6.223, 22.642], [8.369, 9.029, 22.583], [3.034, 6.958, 18.059], [3.115, 9.074, 20.625], [3.997, 0.085, 15.501], [0.781, 8.992, 12.399], [0.634, 8.334, 10.771], [8.853, 6.894, 10.817], [3.144, 1.635, 15.534], [10.284, 8.391, 16.568], [5.391, 3.406, 13.798], [10.249, 3.782, 14.648], [2.139, 5.075, 18.201], [10.136, 3.386, 17.228], [3.342, 1.902, 13.715]]}, "structure_after_r2SCAN": {"cell_angstrom": [10.5, 10.5, 28.0], "elements": "O Si Si Si O O O Si O O O O O O O Si O O Si Si O O Si O O Si O O Si O Si O Si O Si O O O Si O O O O O Si Si O O O Si O O O O Si O O Si O O O O O Si O Si O Si Si Si O O O O O Hf O Hf O O Hf Hf Hf Hf Hf O O O Hf O O O O Hf O Hf O O O O O O O O O O O O O Hf O Hf Hf O Hf Hf O O O O Hf Hf O O O Hf O O Hf O Hf Hf Hf O O O Hf O O O O Hf O O Ge O O Ge O Sr Sr O O O", "tags": "1110101001101010110001001000111010000111111011110110101010000101001110101111211111112121212222212212122212221221222111112111222111222211221221211111111111", "positions_angstrom": [[1.419, 7.83, 13.494], [6.54, 9.932, 10.407], [3.85, 6.063, 11.936], [6.634, 8.382, 7.616], [4.294, 10.185, 12.731], [3.826, 2.789, 8.93], [7.877, 0.077, 11.076], [9.465, 2.589, 8.383], [0.504, 2.255, 7.919], [7.552, 4.557, 11.318], [3.839, 7.695, 11.986], [0.215, 10.23, 7.877], [6.082, 8.879, 11.549], [9.564, 5.928, 6.196], [5.483, 0.625, 9.986], [0.152, 10.073, 6.242], [0.884, 3.239, 11.48], [7.376, 6.472, 12.981], [8.408, 1.641, 5.947], [4.251, 2.934, 7.391], [5.741, 6.997, 7.617], [1.682, 10.401, 12.465], [5.97, 5.375, 7.538], [7.142, 5.053, 6.475], [5.147, 5.624, 11.085], [5.689, 0.572, 6.209], [8.088, 7.968, 7.072], [10.138, 7.206, 8.506], [0.013, 2.006, 10.974], [1.405, 4.797, 13.448], [6.166, 4.523, 10.523], [8.391, 1.663, 7.581], [4.554, 1.953, 10.163], [6.766, 9.087, 9.058], [2.854, 0.858, 6.254], [1.548, 0.157, 5.582], [4.211, 0.313, 5.539], [0.951, 0.954, 10.105], [10.254, 6.996, 10.09], [6.928, 2.392, 15.262], [5.519, 3.062, 10.905], [9.601, 9.345, 12.79], [2.534, 5.397, 11.35], [4.683, 4.481, 7.091], [9.814, 6.656, 16.28], [4.923, 8.712, 12.655], [8.587, 6.168, 15.364], [9.314, 2.424, 9.965], [3.076, 2.492, 6.329], [7.598, 0.897, 15.331], [0.404, 5.566, 10.384], [6.43, 4.784, 8.974], [9.751, 5.159, 12.521], [9.149, 4.119, 7.987], [8.401, 5.832, 11.921], [2.651, 0.53, 7.864], [4.0, 5.629, 13.501], [9.586, 7.378, 6.973], [9.504, 0.503, 5.548], [8.792, 3.213, 5.548], [6.974, 1.133, 5.358], [3.372, 1.553, 11.166], [6.045, 9.573, 6.703], [3.077, 0.697, 12.51], [5.433, 1.809, 7.245], [8.686, 4.574, 6.493], [9.741, 1.41, 12.289], [8.695, 0.154, 12.485], [0.956, 4.859, 11.801], [1.196, 0.878, 8.498], [7.7, 0.409, 13.745], [10.424, 8.464, 6.076], [1.001, 2.526, 18.883], [3.386, 6.939, 16.033], [4.607, 4.52, 17.969], [6.554, 0.313, 18.288], [9.731, 1.103, 20.712], [3.103, 3.214, 18.106], [2.705, 8.802, 17.412], [6.121, 7.528, 16.643], [6.123, 3.586, 16.9], [-0.117, 4.362, 18.54], [9.723, 8.784, 18.396], [4.466, 8.856, 16.233], [6.231, 4.882, 22.101], [9.715, 6.008, 17.764], [4.482, 8.834, 22.465], [3.923, 2.855, 16.093], [4.482, 7.466, 20.995], [9.103, 0.918, 15.941], [2.726, 3.632, 20.515], [6.23, 6.35, 20.706], [9.734, 3.632, 20.518], [9.73, 4.881, 22.104], [2.728, 1.103, 20.71], [6.71, 6.607, 14.832], [4.478, 3.585, 22.466], [0.983, 8.831, 22.467], [4.254, 1.819, 18.965], [9.73, 6.351, 20.711], [1.141, 1.887, 15.357], [0.982, 3.584, 22.478], [0.98, 0.774, 22.528], [7.98, 0.777, 22.526], [8.373, 10.24, 18.546], [7.977, 6.029, 22.524], [6.238, 3.63, 20.518], [4.482, 0.775, 22.52], [6.944, 2.182, 18.114], [4.481, 2.216, 20.994], [6.238, 8.879, 20.512], [0.19, 1.412, 17.092], [0.98, 7.466, 20.992], [0.979, 6.027, 22.525], [7.981, 7.468, 20.993], [2.21, 6.336, 14.422], [4.396, 7.137, 18.879], [0.721, 6.05, 15.729], [7.928, 7.537, 18.929], [0.656, 10.288, 18.357], [9.73, 10.128, 22.098], [2.816, -0.154, 18.657], [2.406, 1.27, 17.288], [5.35, 8.238, 14.172], [2.732, 6.352, 20.71], [6.233, 10.131, 22.097], [9.733, 8.88, 20.511], [4.749, 9.865, 18.06], [6.329, 6.501, 18.357], [7.25, 4.917, 17.772], [0.98, 2.218, 21.001], [7.982, 2.22, 20.999], [2.73, 10.127, 22.097], [7.986, 3.586, 22.476], [6.026, 4.867, 15.253], [0.991, 7.551, 18.929], [2.729, 4.88, 22.102], [6.234, 1.102, 20.707], [6.6, -0.045, 16.248], [4.482, 6.028, 22.528], [7.984, 8.834, 22.468], [2.63, 6.812, 17.971], [2.73, 8.879, 20.51], [3.62, -0.106, 15.375], [0.74, 8.928, 12.342], [0.635, 8.225, 10.747], [8.769, 6.944, 10.785], [2.899, 1.501, 15.436], [9.799, 8.257, 16.482], [5.136, 3.368, 13.625], [9.997, 3.687, 14.529], [1.806, 4.897, 18.094], [9.855, 3.274, 17.053], [3.181, 1.845, 13.66]]}, "run_times": ["melt and quench of 2 cells with the learned potential PET-MAD, 64 runs (154 atoms): 1,842 to 5,367 s each on 4 vCPUs (AMD EPYC, Intel Xeon).", "r²SCAN relaxation, 128 runs (154 atoms): 109 to 813 s each on 16 vCPUs (AMD EPYC, Intel Xeon).", "HSE06 single point, 4 runs (154 atoms): 447 to 645 s each on 16 vCPUs (AMD EPYC)."]}